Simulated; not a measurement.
{"step": "vtms* → Si(CH3)2(CHCH2)* + CH3*", "abbreviations": {"vtms": "vinyltrimethylsilane, SiC5H12"}, "face": "η₂-CuAl(001)", "about": "Part of a network of reactions for the thermal atomic layer deposition of CuAl on itself. The slab was cut from the crystal at rev-vdW-DF2's lattice (a = 12.064, b = 4.085, c = 6.914 Å), and is 11.3 Å thick, with its lowest 70% of atoms held and Al and Cu outermost. That cell is monoclinic, with β = 124.9°. In rev-vdW-DF2 it had the lowest surface energy of 43 endings of 6 low-index faces that aren't polar, each in its smallest cell, at chemical potentials midway between those of the film's equilibria with its two neighbouring solids. In rev-vdW-DF2's tests of this slab with Cl, CO and an adatom, a finer k-mesh than the energies' moved an energy of adsorption by up to 0.02 eV (1.6%), a wider cell (where the site was the same) by 0.01 eV (1.1%), and more held layers by 0.05 eV (3.6%), where the percentages are of those energies' mean size. The film is taken to be this form of the crystal, though it may grow in another, or be amorphous.", "method": "Plane-wave PAW DFT in our DFT code. rev-vdW-DF2 made the structures and vibrations, from starts that learned potentials proposed, and r²SCAN+rVV10, optB88-vdW and RPBE are single points on those structures. optB88-vdW is close kin to rev-vdW-DF2, so their agreement shows little, and RPBE has no dispersion, so it binds large fragments too weakly. A star marks what is adsorbed. Each fragment is alone in its cell on a clean face, where a film that grows is crowded and rough. Energies are electronic, with no zero-point energy unless they say so. The slab is Al60Cu55, with its lowest 80 atoms held, in a cell of 1.23 nm² by 30 Å, with a dipole correction. Its k-mesh is 2×2 shifted for structures and 3×3 shifted for energies, which are extrapolated from a Gaussian smearing of 0.2 eV. Each energy had a search for lower electronic states. rev-vdW-DF2's also tested for a magnet, and the other methods have spin only where it found one. Wavenumbers are with the slab held still, so by the reduced mass the stretch of a bond to one of its atoms is too low, by up to about half where that atom is much the lighter. Reactants and products are each at their lowest found, and apart, from runs that aren't among those timed here. For a metal complex that any cycle doses, a whole silane, H2, O2, O3 and N2O, that is only among the forms in which it lands from the gas. Free molecules and solids were relaxed in rev-vdW-DF2 too, in cells and meshes of their own, and each method has one cutoff for them and the slab. Atoms count as bonded within 1.22 times the sum of their covalent radii plus 0.1 Å, and hollows of different stacking aren't told apart.", "search": "The learned potential PET-MAD began 18 scans and 40 guesses with the bonds half made, and refined the lowest, which it also tried at 24 other places. Another learned potential climbed from 32 copies of the lowest tops. DFT tried 3 of the lowest paths, and a lower one may exist. Moves between sites and conformers are taken to be faster than the step. One calculator jumped between all these structures, which is the likely cause of any warning on its trajectory's energy.", "known_errors": ["Against 15 barriers of small molecules on Ru, Rh, Ir and NiAl, derived from measurements (three are those of functionals that match molecular beams, one of them RPBE), the mean absolute error was 0.41 eV (46% of the mean size) in rev-vdW-DF2, 0.50 (55%) in r²SCAN+rVV10, 0.35 (39%) in optB88-vdW and 0.16 (18%) in RPBE. On average rev-vdW-DF2 put the 7 from the gas 0.56 eV (77%) too low, the 5 splittings on the surface 0.29 eV (31%) too low and the 3 recombinations 0.28 eV (22%) too high. In rev-vdW-DF2, 29 differences between them of over 0.2 eV (0.87 on average) were 58% off, and 86% had the right sign. So rev-vdW-DF2 missed our pass mark (0.2 eV and 25%, with differences under 50% off and 85% right in sign). RPBE met it. Trends between faces are barely tested. No measured case had a halogen, a precursor or a large ligand, or was on Mo or a silicide.", "A random 162 steps were searched again on PET-MAD alone, about three times as hard and from another seed. In rev-vdW-DF2 its top was over 0.1 eV lower (about 14% of a typical barrier) in 24, and that much higher in 11. Only 10 of the lower ones were converged saddles that lead to the products, and those were at most 0.5 eV lower.", "As a test of the program alone, VASP made r²SCAN+rVV10 single points on the same structures for 1099 steps of smaller fragments without spin. Its barriers differed from our DFT code's by a mean 0.004 eV (0.6% of their mean size), and by at most 0.03."], "outcome": "The top is a saddle that was converged on DFT's forces, with a negative curvature along its mode. DFT relaxations from its two sides gave the structures before and after it. Those could stop at 0.05 eV/Å, so either may be a shelf and no true minimum.", "top_above_the_reactants_eV": {"rev-vdW-DF2": 1.59, "r²SCAN+rVV10": 1.64, "optB88-vdW": 1.62, "RPBE": 1.78, "range": "0.19 eV, 11% of their mean size (0.05 eV without RPBE)"}, "top_above_the_free_molecule_eV": {"rev-vdW-DF2": -0.08, "r²SCAN+rVV10": -0.03, "optB88-vdW": -0.21, "RPBE": 1.11, "range": "1.32 eV, 369% of their mean size (0.18 eV without RPBE)", "signs": "differ, but only by RPBE's"}, "reaction_energy_eV": {"rev-vdW-DF2": -0.17, "r²SCAN+rVV10": -0.08, "optB88-vdW": -0.22, "RPBE": -0.03, "range": "0.19 eV, 152% of their mean size (0.14 eV without RPBE)", "signs": "too near zero to tell"}, "rates": {"about": "By transition-state theory, at kT/h over the highest in free energy of the top and the two sides, with no tunnelling, diffusion or count of equivalent paths. Where two fragments meet, a constant is per site, and is to be multiplied by both coverages. The adsorbate's atoms vibrate harmonically on a rigid slab, with imaginary modes and those under 50 cm⁻¹ raised to that, which understates the entropy of what is loosely bound.", "°C": [200, 300, 400], "forward": {"rev-vdW-DF2_zero_point_change_to_the_top_eV": -0.05, "rev-vdW-DF2_prefactor_over_the_top_at_300_°C_per_s": "2.8e+12", "log10_rate_constant_per_s": {"rev-vdW-DF2": [-3.9, -1.0, 1.0], "r²SCAN+rVV10": [-4.5, -1.5, 0.6], "optB88-vdW": [-4.2, -1.3, 0.8], "RPBE": [-5.9, -2.7, -0.4], "range": [2.0, 1.7, 1.4], "range_without_RPBE": [0.6, 0.5, 0.4]}}, "backward": {"rev-vdW-DF2_zero_point_change_to_the_top_eV": -0.01, "rev-vdW-DF2_prefactor_over_the_top_at_300_°C_per_s": "4.4e+12", "log10_rate_constant_per_s": {"rev-vdW-DF2": [-6.0, -2.7, -0.4], "r²SCAN+rVV10": [-5.6, -2.4, -0.1], "optB88-vdW": [-6.8, -3.4, -1.0], "RPBE": [-6.5, -3.1, -0.8], "range": [1.2, 1.0, 0.9], "range_without_RPBE": [1.2, 1.0, 0.9]}}, "from_the_gas": {"about": "Of an ideal gas that is trapped at every collision, and then either leaves or takes this step, on 15 sites a nm².", "collisions_per_site_and_s_at_10_Pa": [8100.0, 7300.0, 6800.0], "log10_chance_per_collision": {"rev-vdW-DF2": [-4.6, -4.7, -4.8], "r²SCAN+rVV10": [-5.2, -5.2, -5.2], "optB88-vdW": [-3.3, -3.6, -3.9], "RPBE": [-17.3, -15.2, -13.7], "range": [14.0, 11.6, 9.8], "range_without_RPBE": [1.9, 1.6, 1.3]}}}, "in_rev-vdW-DF2": {"apart": {"vtms*": "C to 1 Al (×2)", "Si(CH3)2(CHCH2)*": "C to 1 Al (×2); Si to 1 Al", "CH3*": "C to 1 Al"}, "along_the_path": {"before": {"eV_against_the_top_on_the_structures_mesh": -1.56, "parting_Si6–C15_Å": 1.89, "bonded": "C to 1 Al (×2)"}, "top": {"eV_against_the_top_on_the_structures_mesh": 0.0, "parting_Si6–C15_Å": 2.61, "bonded": "C to 1 Al (×3); Si to 1 Al"}, "after": {"eV_against_the_top_on_the_structures_mesh": -1.28, "parting_Si6–C15_Å": 4.21, "bonded": "C to 1 Al (×3); Si to 2 Al and 1 Cu"}}, "at_the_top": {"bonds_to_the_slab_Å": {"C1–Al(s)": [2.06], "C4–Al(s)": [2.07], "Si6–Al(s)": [3.03], "C15–Al(s)": [2.11]}, "own_bonds_Å": {"C1–C4": 1.54, "C4–Si6": 1.82, "Si6–C7": 1.87, "Si6–C11": 1.86}, "bader_charge_e": -1.47, "bader_charges_e": {"C1": -0.57, "C4": -1.39, "Si6": 2.55, "C7": -0.74, "C11": -0.73, "C15": -0.72}, "work_function_eV": {"clean": 4.09, "with_it": 3.44}, "largest_move_of_a_slab_atom_Å": 0.48, "wavenumbers_cm-1": "270i 42 75 84 112 121 133 155 177 183 205 243 263 313 370 396 471 486 572 602 617 671 680 717 754 787 805 847 942 1028 1058 1151 1201 1228 1235 1360 1374 1385 1394 1398 1406 1410 2807 2879 2894 2923 2930 2937 2990 2999 3007 3026 3042 3062", "structure_Å": "C1 0.00 0.00 2.03; H2 -0.31 -0.53 2.95; H3 1.10 0.08 2.08; C4 -0.64 1.40 1.97; H5 -1.74 1.38 2.11; Si6 -0.01 2.78 2.99; C7 -1.37 3.83 3.74; H8 -2.06 3.16 4.29; H9 -0.99 4.59 4.44; H10 -1.94 4.33 2.95; C11 1.46 2.39 4.06; H12 2.32 2.07 3.45; H13 1.17 1.54 4.70; H14 1.76 3.23 4.70; C15 1.31 4.94 2.35; H16 2.26 4.49 2.69; H17 0.70 5.26 3.20; H18 1.61 5.91 1.90; Al(s) -0.33 -1.18 0.37; Al(s) -0.57 2.21 0.06; Al(s) 0.82 4.60 0.33"}}, "notes": ["vtms* is taken as it lands from the gas, with no full bond from its Si to the slab. A form with one may be much lower, and may be the one in which it lands on another face."], "run_times": ["a search for a fragment's poses with the learned potential PET-MAD (133 atoms): 1,382 s on 16 vCPUs (AMD EPYC).", "a search for a step's saddles with the learned potential PET-MAD (133 atoms): 2,189 s on 16 vCPUs (AMD EPYC).", "rev-vdW-DF2 search for a saddle and its ends in our DFT code, with the learned potential PET-MAD choosing the steps, 2 runs (133 atoms): 1,272 to 3,108 s each on 16 vCPUs (AMD EPYC).", "rev-vdW-DF2 relaxation of a slab in our DFT code (115 atoms): 109 s on 16 vCPUs (Intel Xeon).", "rev-vdW-DF2 single point on a slab in our DFT code, with a search for lower electronic states, 3 runs (115 to 133 atoms): 36 to 660 s each on 16 vCPUs (AMD EPYC, Intel Xeon).", "r²SCAN+rVV10 single point on a slab in our DFT code, with a search for lower electronic states, 2 runs (115 to 133 atoms): 228 to 586 s each on 16 vCPUs (AMD EPYC, Intel Xeon).", "optB88-vdW single point on a slab in our DFT code, with a search for lower electronic states, 2 runs (115 to 133 atoms): 109 to 135 s each on 16 vCPUs (AMD EPYC, Intel Xeon).", "RPBE single point on a slab in our DFT code, with a search for lower electronic states, 2 runs (115 to 133 atoms): 85 to 113 s each on 16 vCPUs (AMD EPYC).", "searches for saddles and their ends with a learned potential, and not DFT (133 atoms): 11 s on one shared H100.", "rev-vdW-DF2 force constants of an adsorbate by finite differences in our DFT code, 3 runs (133 atoms): 914 to 1,958 s each on 16 vCPUs (AMD EPYC, Intel Xeon)."]}